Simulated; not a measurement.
{"property": "XPS core-level shifts at a defect", "host": "bulk 2H-MoS₂", "formula": "MoS2", "space_group": "P6_3/mmc", "defect": "a vacancy of S", "symbol": "v_S(0)", "charge": 0, "series": ["Core-level shifts of the host's atoms around native defects in bulk 2H-MoS₂"], "method": "Every value is calculated by DFT, and not measured, in the plane-wave PAW program VASP 6.6.1. The cell has 120 sites, on the measured lattice (Physical Review B 65, 0921051, 2002), with one mean-value k-point, a cutoff of 320 eV and the PAW files Mo_sv and S_GW. The start is the lowest state of this charge in an earlier search of many sites, shapes and spins, in r²SCAN and HSE06. Its relaxation is in the meta-GGA r²SCAN, as a closed shell. That state's bonds, charges and core levels are used to choose at most three atoms, within 5.5 Å of the defect. On that structure, r²SCAN, the screened hybrid HSE06 and the GGA PBEsol give each one's binding energy as the difference of two total energies (ΔSCF), without and with a whole core hole. Its electron leaves the cell, the valence electrons relax, and the atoms and the other core electrons are held. The hole has no spin, and there is no spin–orbit coupling. Such an energy holds a constant of the PAW file, so only its shift is given, from a reference in the same supercell. Our own code aligns each cell with the perfect one by its far atoms' core levels, and takes out the potential of a charged defect's images, as Kumagai and Oba's point charges (Phys. Rev. B 89, 195205) in the crystal's calculated static permittivity. Bader charges are from critic2, with the smooth valence density summed in the whole density's basins, so they can differ from all-electron ones. The warm-ups start from neutral atoms' density, which in a charged cell draws a harmless warning from VASP's mixer (BRMIX).", "definitions": "A positive shift is to a higher binding energy. It's that between two peaks of one sample, with one Fermi level, in the limit of few defects. A defect that moves the Fermi level also moves all the peaks together, which isn't counted. A charged defect's own potential is counted, with no screening by free carriers or by a nearby defect of the other sign. The initial-state part is from the Kohn–Sham core level in the ground state, and the screening part is the rest, which is negative where the electrons screen the hole better than at the reference. The final state is the one that an SCF with a closed shell reached, and there are no satellites, widths or intensities. Few atoms lie beside a dilute defect, so a shift doesn't show that its peak could be seen. A small v is a vacancy.", "lab_check": "This method missed its lab check, whose mark was a mean miss of 25%. On 36 shifts of a host's atom with one or two known bonds changed, r²SCAN's mean miss was 0.63 eV, or 56% of the measured shifts' mean size (59% in HSE06 and 52% in PBEsol). Of the 34 that were measured at 0.3 eV or more, it gave 33 the right sign and 1 almost no shift, but it gave the smaller shift of Si–H in silicon the wrong sign. All are lines of O, C, Si, Ge or As, so no metal's line was checked, and none was measured at a lone defect in a bulk crystal. They are of the same bond at a surface, at an interface or in a film, where its strain, screening and charge differ. Our shift was too large in 13 of the 14 where our defect was charged (mostly O–H), and too small in 15 of the 22 where it was neutral. On 6 shifts between two forms of a guest, mostly in heavily doped or implanted samples, r²SCAN's mean miss was 2.55 eV (89%), with every sign right. Most of that miss is from two shifts in SiO₂ between forms of opposite charge, which it made about 2.5 times too large.", "known_error": "In our tests in r²SCAN, a cell about twice as large moved 35 shifts at 16 charged defects by a mean 0.02 eV (1.5% of their mean size) and at most 0.08, and 12 shifts at 6 neutral ones by a mean 0.04 eV (6%) and at most 0.15, at a deep defect in silicon. A cutoff of 600 eV with harder PAW files for the light elements moved 20 shifts by a mean 0.01 eV (0.7%). Like atoms' core levels in the perfect cells differ by up to 0.04 eV, and mostly by under 0.01, so a shift of under 0.1 eV means little. Searching 61 defects again, with three times the random moves, found a lower state at 7 of their 183 stable charges (4%).", "notes": ["Any electrons in the empty site are counted in its neighbours' Bader charges, and can be shared out unevenly among like atoms, so only their sum is reliable.", "In our test on one pair of gas molecules, the frozen core of this PAW file for Mo made the Mo 3d shift 7% larger than all-electron ΔSCF's in PySCF.", "In our tests on a few gas molecules, the frozen core of this PAW file for S made S 2p shifts about 6% larger than all-electron ΔSCF's in PySCF."], "lines": [{"line": "Mo 3d", "atom": "Mo1", "which": "the Mo whose bonds the defect changes most, or one of several such, which is on or near a site of its own, 2.4 Å from the nearest part of the defect", "neighbours_in_r²SCAN": "5 S at 2.36 to 2.39 Å", "Bader_charge_in_r²SCAN_e": 1.07, "against": "the line of Mo in the perfect crystal", "note": "With the hole the lowest empty level lies only 0.20 eV in PBEsol above the highest filled one, at this k-point. So some charge may have fallen towards that hole, or another final state may lie close by, and this shift is less sure.", "shift_eV": {"r²SCAN": -0.13, "HSE06": -0.1, "PBEsol": -0.14}, "agreement_between_methods": "The three methods don't settle the sign, as at least one is within 0.1 eV of zero. They span 0.04 eV, or 32% of their mean size.", "parts_in_r²SCAN_eV": {"initial_state": -0.04, "screening": -0.09}, "alignment_and_images_included_in_r²SCAN_eV": -0.09, "reference_sites_in_r²SCAN": [{"neighbours": "6 S at 2.40 Å", "Bader_charge_e": 1.24}]}, {"line": "S 2p", "atom": "S10", "which": "of the S at and around the defect, the one with the largest initial-state shift, which is on or near a site of its own, 3.2 Å from the nearest part of the defect", "neighbours_in_r²SCAN": "3 Mo at 2.36 Å", "Bader_charge_in_r²SCAN_e": -0.65, "against": "the line of S in the perfect crystal", "shift_eV": {"r²SCAN": -0.05, "HSE06": -0.04, "PBEsol": -0.06}, "agreement_between_methods": "The three methods agree that it's within 0.1 eV of zero. They span 0.02 eV.", "parts_in_r²SCAN_eV": {"initial_state": -0.1, "screening": 0.05}, "alignment_and_images_included_in_r²SCAN_eV": -0.09, "reference_sites_in_r²SCAN": [{"neighbours": "3 Mo at 2.40 Å", "Bader_charge_e": -0.62}]}], "structure_in_r²SCAN": {"shape": "A 3-fold site of S is empty.", "largest_force_eV_per_Å": 0.02, "triplet_above_the_closed_shell_at_this_structure_and_k_point_eV": 0.74, "nearest_and_most_shifted_atoms": {"columns": "atom, x, y and z (Å from the defect's middle), Bader charge (e), and initial-state shift (eV; Mo 3d and S 2p) from its own site in the perfect crystal, or for one of the defect's own atoms from its reference", "rows": ["Mo1 -0.001 -1.767 1.593 +1.07 -0.04", "Mo2 1.537 0.892 1.590 +1.09 -0.03", "Mo3 -1.539 0.893 1.591 +1.10 -0.03", "S4 1.548 -2.667 0.010 -0.64 +0.01", "S5 -1.550 -2.668 0.011 -0.64 +0.01", "S6 1.540 2.681 0.005 -0.64 +0.01", "S7 3.093 0.000 0.008 -0.64 +0.01", "S8 -1.543 2.682 0.006 -0.64 +0.01", "S9 -3.095 0.001 0.008 -0.64 +0.01", "S10 0.000 0.008 3.153 -0.65 -0.10", "S11 0.001 -1.822 -3.053 -0.62 -0.01", "S12 -1.579 0.915 -3.055 -0.62 -0.01", "S13 1.581 0.915 -3.055 -0.62 -0.01", "Mo14 3.141 -1.806 1.566 +1.24 +0.02", "Mo15 -3.143 -1.806 1.567 +1.24 +0.02", "Mo16 0.000 3.632 1.561 +1.23 +0.02", "S17 1.557 -2.734 3.120 -0.61 +0.07", "S18 -1.559 -2.733 3.121 -0.61 +0.07", "S19 3.154 0.030 3.118 -0.61 +0.08", "S20 1.595 2.725 3.116 -0.61 +0.08", "S21 -3.156 0.031 3.118 -0.61 +0.08", "S22 -1.596 2.726 3.116 -0.61 +0.08"]}, "primitive_cell_Å": ["3.1690 0.0000 0.0000", "-1.5845 2.7444 0.0000", "0.0000 0.0000 12.3240"], "supercell_matrix": [[4, 0, 0], [0, -1, -1], [3, 5, 0]], "nearest_image_Å": 12.7}, "run_times": ["r²SCAN relaxation in VASP, with core levels and a triplet's single point (119 atoms): 1,417 s on 16 vCPUs (AMD EPYC).", "r²SCAN relaxation of the perfect cell in VASP, with core levels (120 atoms): 196 s on 16 vCPUs (AMD EPYC).", "r²SCAN single point in VASP, and its Bader charges in critic2, 2 runs (119 to 120 atoms): 137 to 164 s each on 16 vCPUs (AMD EPYC).", "r²SCAN single points without a core hole and with each, in VASP, from a semilocal warm-up, 3 runs (119 to 120 atoms): 333 to 379 s each on 16 vCPUs (AMD EPYC, Intel Xeon).", "HSE06 single point without a core hole, in VASP, from a semilocal warm-up, 2 runs (119 to 120 atoms): 864 to 1,398 s each on 16 vCPUs (AMD EPYC, Intel Xeon).", "HSE06 single point with a core hole, in VASP, from a semilocal warm-up, 4 runs (119 to 120 atoms): 765 to 1,127 s each on 16 vCPUs (AMD EPYC, Intel Xeon).", "PBEsol single points without a core hole and with each, in VASP, from a semilocal warm-up, 3 runs (119 to 120 atoms): 154 to 265 s each on 16 vCPUs (AMD EPYC, Intel Xeon).", "PBEsol single point without a core hole, in VASP, from a semilocal warm-up (120 atoms): 152 s on 16 vCPUs (AMD EPYC)."]}